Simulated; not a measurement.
{"formula": "Pd9PtSb2", "space_group": "P4/mmm", "property": "optical response and colour of a metal", "method": {"name": "r²SCAN", "program": "dft", "known_error": "In our tests on 21 metals, its reflectance near 633 nm missed the measured one by 4 percentage points in the median, but by 19 to 28 in copper, TiN and AuAl₂, and in an earlier test by 38 in VN."}, "notes": ["The spectrum is that of independent particles, without local fields or spin–orbit coupling. The free electrons' damping isn't calculated, but taken as 0.1 eV. The transitions between bands are smeared by 0.1 eV, and their lifetimes, which would smooth peaks and dips, are left out.", "A reflectance is a flat surface's at normal incidence, and the colour is that of its mirror reflection in daylight. They and ε are means over polarisations. The film is free-standing and has that mean ε, and the sunlight is AM1.5G. The sphere is far smaller than the wavelength, and a value for a range is a mean over photon energy.", "The lowest plasmon is taken as the first energy at which ε₁ rises through zero with an ε₂ under 2, or under 5 if that zero is sharp."], "values": {"unscreened_plasma_energy_of_free_electrons_eV": 2.96, "least_unscreened_plasma_energy_over_polarisations_eV": 2.87, "polarisation_of_plasmon_and_onset": "none, as they are those of the mean ε", "lowest_plasmon_eV": null, "interband_onset_eV": null, "reflectance_percent": {"450 nm": 62, "550 nm": 65, "633 nm": 63, "650 nm": 64}, "permittivity_at_633_nm": {"ε1": -7.3, "ε2": 25}, "interband_ε2": {"0.5 eV": 114, "0.75 eV": 73, "1 eV": 62, "1.25 eV": 46, "1.5 eV": 34, "2 eV": 24, "3 eV": 12, "5 eV": 5.9}, "plasmonic_quality_−ε1/ε2_at_633_nm": 0.29, "colour_CIELAB": {"L*": 84, "a*": -1, "b*": 1, "C*": 2}, "sunlight_absorbed_by_an_opaque_piece_percent": 33, "daylight_through_a_10_nm_film_percent": 18, "width_of_hyperbolic_range_eV": 0.0, "absorption_of_a_small_sphere_in_water_um2_per_um3": {"400 to 700 nm": 14, "700 to 1350 nm": 3.6}, "mean_interband_ε2_from_800_to_2500_nm": 61}, "structure": {"cell": {"a": 3.99, "c": 11.905}, "sites": [["Pd", "1a", 0, 0, 0], ["Pd", "2e", 0, 0.5, 0.5], ["Pd", "2g", 0, 0, 0.3345], ["Pd", "4i", 0, 0.5, 0.1647], ["Pt", "1c", 0.5, 0.5, 0], ["Sb", "2h", 0.5, 0.5, 0.3234]], "relaxed_in": "r²SCAN", "starting_structure": "a calculated one from the Alexandria database"}, "ground_state": {"method": "r²SCAN", "program": "dft", "energy_above_hull_meV_per_atom": 37, "magnetic_order": "none"}, "notes_on_the_results": {"notes": ["The free electrons' plasma energy is 2.96 eV (2.9 across c and 3.1 along c). The mean ε₁ first rises through zero at 7.01 eV, but with an ε₂ of 3.8 that is too damped to count as a plasmon. With such a loss a zero counts only if its width is under a fifth of its energy, and this one's width is more than that energy. The mean ε has no plasmon up to 24 eV.", "The mean ε₂ of the transitions between bands is already over 1 at 0.3 eV, the lowest energy that is looked at, so no onset is given.", "At 633 nm, depending on the polarisation, it reflects 62% across c and 65% along c, a contrast of 2 points by the unrounded values.", "The absorption of a small sphere of it in water has no strong, clear peak between 0.5 and 5 eV, but rises to 74 μm² per μm³ by 5 eV. The sphere's plasmon needs ε₁ near −3.5 and a small ε₂.", "From 6.82 eV to 7.11 eV, ε₁ is negative for one polarisation and positive for another, and that is the widest of several such stretches. But to count as hyperbolic it has to be larger in size than ε₂ in both, and no such range is 0.05 eV wide. Within that stretch it comes nearest at 7.05 eV, where ε is 0.10 + 4.0i across c and −0.09 + 3.4i along c."]}, "run_times": {"this_property": ["r²SCAN single point with independent-particle optics (12 atoms, 324 k-points, 162-point k-mesh for the optics, 214 bands, k·p interpolation between the k-points): 4.0 min on 4 vCPUs (Intel Xeon)."]}}